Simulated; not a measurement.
{"formula": "MgIn2S4", "space_group": "Imma", "property": "the elastic constants, and the bulk, shear and Young's moduli", "method": {"name": "small strains, starting from the crystal as relaxed in r²SCAN", "program": "our DFT code", "run_in": "r²SCAN", "as_run": ["Our DFT code strained the relaxed crystal, in r²SCAN."], "by_quantity": ["elastic constant C₁₁, elastic constant C₁₂, elastic constant C₁₃, elastic constant C₃₃, elastic constant C₄₄, elastic constant C₆₆: r²SCAN; in the model cell's axes, which needn't be the real crystal's"], "in_general": "The cell is strained slightly along each independent direction, its atoms are relaxed, and the elastic constants are read from the stresses, in the ground state's own method and magnetic order. The moduli are Hill's means for a dense polycrystal at 0 K. They say how a perfect crystal gives at first, and nothing of when it yields or breaks. Our DFT code, VASP or ABINIT gives the forces and stresses, and our own scripts fit the constants to them. Outside our DFT code they also relax the atoms, and they correct VASP's stress for its cutoff.", "caveats": ["The real crystal is a cubic spinel that is mostly inverse, with Mg and In mixed on the octahedral sites. This is an ordered model of the wholly inverse one, in Imma, whose a and b axes lie at 45° to the cube's."]}, "notes": ["Our DFT code strained the relaxed crystal, in r²SCAN."], "structure": {"cell": {"a": 7.662, "b": 7.579, "c": 10.729}, "sites": [["Mg", "4a", 0, 0, 0], ["In", "4c", 0.25, 0.25, 0.25], ["In", "4e", 0, 0.25, 0.6152], ["S", "8h", 0, 0.0121, 0.2417], ["S", "8i", 0.2283, 0.25, 0.0083]], "relaxed_in": "r²SCAN", "starting_structure": "a guess, made by putting its elements into the structure of NiFe2O4 from the Materials Project"}, "values": {"bulk_modulus_in_GPa": 74, "shear_modulus_in_GPa": 29, "Young's_modulus_in_GPa": 77}, "notes_on_the_results": {"notes": ["Elastic constants in GPa (atoms relaxed under strains of about 1%, x along a and y in the plane of a and b): C₁₁ = 129, C₁₂ = 37.0, C₁₃ = 64.2, C₂₂ = 117, C₂₃ = 63.0, C₃₃ = 96.4, C₄₄ = 42.1, C₅₅ = 44.2, C₆₆ = 16.1.", "A polycrystal, by Hill's mean: bulk modulus 74.5 GPa, shear modulus 29.2 GPa, Young's modulus 77.4 GPa, Poisson's ratio 0.33."]}, "run_times": {"this_calculation": ["Our DFT code, r²SCAN relaxation in a fixed cell for the elastic constants, 7 runs (14 atoms, 72 k-points): from 7 s (3 steps) to 20 s (4 steps) on 16 vCPUs (AMD EPYC), summing to 94 s."]}}